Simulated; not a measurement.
{"formula": "Ca4Al6O12(SO4)", "space_group": "I-43m", "property": "band gap", "method": {"name": "HSE06, without phonons or spin–orbit coupling, but for the values that name the coupling", "program": "dft", "known_error": "In our tests on crystals other than halides to which it gave 4 to 6 eV, HSE06 missed 14 measured band gaps by 0.4 eV on average, nearly always too narrow, and 28 edges of absorption by as much, either way."}, "structure": {"cell": {"a": 9.328}, "sites": [["Ca", "8c", 0.2356, 0.2356, 0.2356], ["Al", "12d", 0.25, 0.5, 0], ["S", "2a", 0, 0, 0], ["O", "8c", 0.0918, 0.0918, 0.0918], ["O", "24g", 0.157, 0.157, 0.5372]], "relaxed_in": "r²SCAN", "starting_structure": "a calculated one from the Alexandria database"}, "values": {"band_gap_eV": 5.83, "gap_type": "direct", "valence_top_at": "Γ", "conduction_bottom_at": "Γ", "least_direct_gap_eV": 5.83, "band_gap_with_spin_orbit_eV": 5.83}, "ground_state": {"method": "r²SCAN", "program": "dft", "energy_above_hull_meV_per_atom": 53, "band_gap_eV": 4.75, "magnetic_order": "none"}, "notes_on_the_results": {"notes": ["Spin–orbit coupling doesn't change the gap in r²SCAN on this structure, and so is taken not to change HSE06's.", "The remaining notes are on the crystal's structure and ground state.", "Another structure of this formula, one from the Materials Project in space group Aem2, lies 43 meV per atom below the crystal."]}, "run_times": {"this_property": ["HSE06 single point with band energies (27 atoms, 3×3×3 k-mesh, bands at 3 k-points): 23 s on 16 vCPUs (AMD EPYC).", "r²SCAN+SOC single point with band energies (27 atoms, 3×3×3 k-mesh, with a search for the band edges over many further k-points): 44 s on 16 vCPUs (AMD EPYC).", "Together these used 18 vCPU-minutes.", "Of these, the runs added for a study of the band edges with spin–orbit coupling (methods run: r²SCAN+SOC) used 12 vCPU-minutes.", "A calculation may also rest on runs that weren't added for it."]}}